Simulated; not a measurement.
{"formula": "Ta3Te2Se4", "space_group": "P-6m2", "property": "phonon-limited electrical resistivity", "method": {"name": "An attempt at harmonic phonons and their coupling to each spin's electrons by linear response in PBEsol, without spin–orbit coupling", "program": "dft", "known_error": "It leaves out magnons and disorder of the spins, and in our tests it gave 0.24 to 0.79 times the measured resistivities of seven magnets that are ordered at 300 K, and Fe's current a polarisation of 21%, against 77% measured in a film (arXiv:2412.20531)."}, "notes": ["It's in PBEsol since we don't run r²SCAN's linear response on magnets.", "The remaining notes are on the crystal's structure and ground state.", "The magnetic orders were compared without spin–orbit coupling, which is strong on Ta, and can change which is lowest.", "r²SCAN+rVV10 can give a metal moments that are too large, or that the real one lacks, and can choose the wrong order."], "caution": "Some of these results are doubtful; see the notes after them.", "structure": {"cell": {"a": 3.521, "c": 20.684}, "sites": [["Ta", "1a", 0, 0, 0], ["Ta", "2h", "1/3", "2/3", 0.3305], ["Te", "2h", "1/3", "2/3", 0.091], ["Se", "2g", 0, 0, 0.2509], ["Se", "2g", 0, 0, 0.41]], "relaxed_in": "r²SCAN+rVV10", "starting_structure": "a calculated one from the Alexandria database"}, "values": {"resistivity_300K_microohm_cm": null}, "ground_state": {"method": "r²SCAN+rVV10", "program": "dft", "energy_above_hull_meV_per_atom": 45, "magnetic_order": "ferromagnetic", "kind_of_order_is_decided_in_this_method": false}, "notes_on_the_results": {"notes": ["No value is given. PBEsol loses or turns 81% of its moments, so the response would be of another state than the ground state's. Either state may be the real one.", "Its moments change by 100% with the smearing and k-points of the linear response, so they are too fragile for it.", "The run wasn't on the structure given, but on the one to which it relaxes again in PBEsol without dispersion forces.", "The remaining notes are on the crystal's structure and ground state.", "The crystal lies 45 meV per atom above another structure of this formula, one from our own calculations in space group C2/m.", "The magnetic order is undecided, since the lowest states are too close to rank with confidence.", "Spin–orbit coupling takes the ground state's density of states at the Fermi level from 0.47 to 0.66 per eV per atom. So large a change may come from a sharp peak, and is then unreliable."]}, "run_times": {"this_property": ["PBEsol single point (9 atoms, 98 k-points, spin-polarised): 30 s on 4 vCPUs (Intel Xeon).", "PBEsol relaxation, 2 runs (9 atoms, spin-polarised): 21 s (588 k-points, 4 steps) and 24 s (242 k-points, 7 steps) on 16 vCPUs (Intel Xeon).", "PBEsol DFPT electron–phonon coupling with its ground state and Boltzmann resistivity, stopped early after an imaginary phonon (9 atoms, 128 k-points, 16-point q-mesh, spin-polarised): 7.9 min on 60 vCPUs (Intel Xeon).", "Together these used 8.1 vCPU-hours."]}}